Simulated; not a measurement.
{"formula": "Ca2Au6Zn3", "space_group": "R-3c", "property": "orbital make-up of the electronic states", "method": {"name": "r²SCAN, with Löwdin's projections of the states", "program": "our DFT code", "known_error": "In our tests on 61 crystals, our DFT code and VASP agreed within 0.05 eV on a centre and 1 point on a share nine times in ten, but another choice of orbitals often changes a share by 10 to 60% of itself, and typically moves a centre by 0.1 eV, or by 0.3 for an early metal's d and 0.7 for a metal's p."}, "notes": ["Our DFT code projects the states on free atoms' orbitals, made orthogonal by Löwdin's method, and our own script averages over energy, so counts and shares are approximate.", "A shell's centre is the mean energy of the middle 80% of its filled states, over all its element's atoms, and its marks are the means around their 10% and 90% points. Its count includes its share of the bonds, so a formally empty shell has one too.", "In our tests against measurement (in arXiv:1505.05245 and arXiv:2007.11150), r²SCAN put the d states of Zn and Cd 1.6 to 3.2 eV too high.", "Energies are from the Fermi level, and states are counted down to −12 eV, or −17 for Zn 3d. A shell may have gaps between its marks, so its centre is a mean and needn't be a level. Weight in a distant band can pull a mark far out, and the centre too.", "Densities of states are of both spins, and are converged to about 5%, except beside narrow peaks and in dips. Those at the Fermi level are averaged over about 0.1 eV, so beside a steep edge they take in its tail.", "The empty d shell of Ca is projected on for the shares, and not for the counts.", "The d shell of Ca is wide enough to take in part of the neighbours' states, so its weight at the Fermi level can be too high.", "These states are calculated without spin–orbit coupling, which would split Au 5d."], "caution": "Some of these results are doubtful; see the notes after them.", "structure": {"cell": {"a": 8.263, "c": 21.841}, "sites": [["Ca", "12c", 0, 0, 0.0916], ["Au", "36f", 0.0118, 0.3671, 0.3505], ["Zn", "18e", 0.1926, 0, 0.25]], "relaxed_in": "r²SCAN", "starting_structure": "a guess, made by putting other elements into another crystal's structure, and relaxing or resizing it with learned potentials"}, "values": {"filled_shells": {"Au 5d": {"electrons_per_atom": 9.8, "centre_eV": -4.77, "lower_mark_eV": -6.3, "upper_mark_eV": -3.3}, "Zn 3d": {"electrons_per_atom": 10.0, "centre_eV": -7.73, "lower_mark_eV": -8.1, "upper_mark_eV": -6.6}}, "states_at_the_fermi_level_per_eV_per_atom": 0.32, "mean_states_per_eV_per_atom_in_ranges_from_the_fermi_level": {"−1.5 to 0 eV": 0.28, "−0.3 to 0 eV": 0.31, "0 to 0.3 eV": 0.36, "0 to 1.5 eV": 0.38}, "shares_at_the_fermi_level_percent": {"Ca 3d": 17, "Au 5d": 9, "Zn 3d": 1, "the rest": 74}, "states_at_the_fermi_level_per_eV_per_atom_of_its_element": {"Ca 3d": 0.3, "Au 5d": 0.051, "Zn 3d": 0.007}}, "ground_state": {"method": "r²SCAN", "program": "our DFT code", "energy_above_hull_meV_per_atom": 0, "magnetic_order": "none"}, "notes_on_the_results": {"notes": ["Within 1.5 eV of the Fermi level the density of states, per eV and atom and averaged over about 0.1 eV, is highest (0.43) at +0.35 eV. Within 1.5 eV of the Fermi level it is lowest (0.21) at −0.80 eV.", "The rest of the states lies in shells that aren't named, such as most elements' outer s, or in no orbital, as between the atoms. At the Fermi level it is so large that the named shells are a poor description. Most metals' empty p shells aren't projected on, so their neighbours' counts and shares take in part of that weight."]}, "run_times": {"this_property": ["Our DFT code, r²SCAN single point with density of states, 2 runs (22 atoms, 5×5×5 k-mesh, 10×10×10 k-mesh for the density of states): 66 to 99 s each on 16 vCPUs (Intel Xeon).", "Of these, the runs added for the analysis of the shells (methods run: r²SCAN) used 18 vCPU-minutes.", "Of these, the runs added for the analysis of the Fermi level (methods run: r²SCAN) used 26 vCPU-minutes.", "A calculation may also rest on runs that weren't added for it."]}}